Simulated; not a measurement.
{"formula": "BaSrY4Cu2O10", "space_group": "Pmc2_1", "property": "orbital make-up of the electronic states", "method": {"name": "r²SCAN+U (U = 3 eV on Cu), with Löwdin's projections of the states", "program": "our DFT code", "known_error": "In our tests on eleven compounds of Cr to Ni, VASP's U, which acts on other orbitals than our DFT code's, gave the d states 1 to 9 points more of the valence edge, in one made the lowest empty state another band's, and moved the d states' centre up by up to 0.4 eV and the anion's p down by up to 0.6 in the five where those were compared, while another choice of orbitals often changes a share by 10 to 60% of itself."}, "notes": ["Our DFT code projects the states on free atoms' orbitals, made orthogonal by Löwdin's method, and our own script averages over energy, so counts and shares are approximate.", "A shell's centre is the mean energy of the middle 80% of its filled states, over all its element's atoms, and its marks are the means around their 10% and 90% points. Its count includes its share of the bonds, so a formally empty shell has one too.", "What a shell has below the lowest energy that is counted, as in the 2s bands of N, O and F, is left out, so its count can be short.", "Energies are from the valence-band top, and states are counted down to −12 eV, or −17 for Ba 5p. A shell may have gaps between its marks, so its centre is a mean and needn't be a level. Weight in a distant band can pull a mark far out, and the centre too.", "The U lowers the filled states of the shell that it acts on and raises the empty ones, so these figures depend on its size.", "The shares of the highest filled and the lowest empty state are means over any states that are degenerate with them. Those within 0.3 eV can differ, since a flatter band nearby can outweigh that state.", "The rest of the states lies in shells that aren't named, such as most elements' outer s, or in no orbital, as between the atoms. Most metals' empty p shells aren't projected on, so their neighbours' counts and shares take in part of that weight.", "The empty d shells of Ba and Sr are projected on for the shares, and not for the counts.", "The d shells of Ba, Sr and Y are wide enough to take in part of the neighbours' states, so their weight in the filled states can be too high.", "These states are calculated without spin–orbit coupling, which would split Ba 5p.", "The remaining notes are on the crystal's structure and ground state.", "In our tests on ten oxides and oxychlorides of divalent Cu, the gap in r²SCAN with a U missed measured ones by 0.4 eV on average, and was from 1.0 too narrow to 0.4 too wide.", "r²SCAN+U can choose the wrong magnetic order, or give one to a crystal that really has none."], "caution": "The crystal's structure or ground state is in some doubt; see the notes after the results.", "values": {"filled_shells": {"Ba 5p": {"electrons_per_atom": 5.9, "centre_eV": -10.97, "lower_mark_eV": -11.1, "upper_mark_eV": -10.0}, "Y 4d": {"electrons_per_atom": 1.3, "centre_eV": -2.68, "lower_mark_eV": -4.5, "upper_mark_eV": -1.1}, "Cu 3d": {"electrons_per_atom": 9.2, "centre_eV": -3.51, "lower_mark_eV": -5.0, "upper_mark_eV": -1.1}, "O 2p": {"electrons_per_atom": 5.1, "centre_eV": -1.98, "lower_mark_eV": -4.0, "upper_mark_eV": -0.5}}, "shares_within_0.3_eV_of_the_valence_band_top_percent": {"O 2p": 75, "Cu 3d": 18, "Y 4d": 3, "the rest": 4}, "shares_within_0.3_eV_of_the_conduction_band_bottom_percent": {"Cu 3d": 60, "O 2p": 32, "Y 4d": 3, "the rest": 5}, "shares_of_the_highest_filled_state_percent": {"O 2p": 75, "Cu 3d": 18, "Y 4d": 3, "the rest": 4}, "shares_of_the_lowest_empty_state_percent": {"Cu 3d": 60, "O 2p": 29, "Y 4d": 4, "the rest": 6}}, "structure": {"cell": {"a": 5.636, "b": 7.129, "c": 12.082}, "sites": [["Ba", "2a", 0, 0.182, 0], ["Sr", "2b", 0.5, 0.3305, 0.1851], ["Y", "2a", 0, 0.3551, 0.668], ["Y", "2a", 0, 0.3644, 0.3815], ["Y", "2b", 0.5, 0.1336, 0.8059], ["Y", "2b", 0.5, 0.1455, 0.5207], ["Cu", "2a", 0, 0.0356, 0.2538], ["Cu", "2b", 0.5, 0.4664, 0.9327], ["O", "2a", 0, 0.3282, 0.1929], ["O", "2b", 0.5, 0.1735, 0.9986], ["O", "4c", 0.2427, 0.0866, 0.6618], ["O", "4c", 0.2474, 0.1062, 0.366], ["O", "4c", 0.2578, 0.3998, 0.8187], ["O", "4c", 0.258, 0.4172, 0.5276]], "relaxed_in": "r²SCAN+U (U = 3 eV on Cu)", "starting_structure": "a calculated one from the Materials Project"}, "ground_state": {"method": "r²SCAN+U", "program": "our DFT code", "energy_above_hull_meV_per_atom": 18, "magnetic_order": "antiferromagnetic"}, "notes_on_the_results": {"notes": ["The highest energy at which Ba 5p holds most of the states is −10.67 eV, and the next band begins 5.00 eV above that.", "The remaining notes are on the crystal's structure and ground state.", "The electrons with a U may settle in several states, and this is the lowest that a search found in this cell."]}, "run_times": {"this_property": ["Our DFT code, r²SCAN+U single point with density of states, 2 runs (72 atoms, 3×3×3 k-mesh, 245-point k-mesh for the density of states, spin-polarised): 19 min each on 16 vCPUs (AMD EPYC).", "Of these, the runs added for the analysis of the shells (methods run: r²SCAN+U) used 5.1 vCPU-hours.", "Of these, the runs added for the analysis of the band edges (methods run: r²SCAN+U) used 5.1 vCPU-hours.", "A calculation may also rest on runs that weren't added for it."]}}